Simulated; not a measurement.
{"formula": "Mg2FeRuAs2", "space_group": "C2/m", "property": "relaxed structure and formation energy", "method": {"name": "r²SCAN", "program": "dft", "known_error": "On magnetic metals in our tests, it missed measured formation enthalpies by 0.08 eV per atom and volumes by 2% on average. Its competing phases and elements may have used any of our builds. Put on one zero, their energies agreed within 0.13 meV per atom in nine of ten, but about one magnetic run in fifty ended in another state."}, "notes": ["A learned potential took the relaxation's first steps, and DFT finished it. No distortion of lower symmetry was looked for, except any that an order of spins or orbitals brings, so the crystal may be unstable against one.", "The hull is built from a list of measured and predicted phases of these elements, in the same method. Most of those were relaxed by a learned potential and then loosely by DFT, which in a few left the potential's cell as it was.", "In our tests the cohesive energies of 22 transition metals missed by 0.4 eV per atom on average, and a compound carries its elements' errors in proportion.", "The states at the Fermi level are averaged over about 0.1 eV.", "A label such as Mg1 counts that element's sites, in the structure's order.", "Our list of phases has no other structure of this formula, so none was compared.", "r²SCAN puts the magnetic metals Cr, Fe and Co too low in energy beside many of their compounds, so one that has been made can seem unstable, most of all where that element is among its competing phases. In our tests, the formation energies of CoSb, Co₂P, Zr₂Co, HfCo₂, FeGe, FeSi and Cr₃Si lay about 0.1 to 0.2 eV per atom above measured ones, but those of Pt's alloys with Cr or Fe (CrPt₃, FePt, FePt₃ and Fe₃Pt) lay about as far below.", "r²SCAN can give a metal moments that are too large, or that the real one lacks, and can choose the wrong order."], "structure": {"cell": {"a": 13.655, "b": 5.805, "c": 5.489, "beta": 113.52}, "sites": [["Mg", "4i", 0.1546, 0, 0.4169], ["Mg", "4i", 0.3323, 0, 0.0896], ["Fe", "4g", 0, 0.2786, 0], ["Ru", "4h", 0, 0.2597, 0.5], ["As", "4i", 0.1155, 0, 0.879], ["As", "4i", 0.3674, 0, 0.6178]], "relaxed_in": "r²SCAN", "before_relaxation": {"source": "a calculated one from the Alexandria database", "space_group": "Ibam", "cell": {"a": 5.756, "b": 11.925, "c": 5.776}, "sites": [["Mg", "8j", 0.2488, 0.3421, 0], ["Fe", "4a", 0, 0, 0.25], ["Ru", "4b", 0.5, 0, 0.25], ["As", "8j", 0.2331, 0.1144, 0]]}}, "values": {"formation_energy_eV_per_atom": -0.369, "energy_above_hull_meV_per_atom": 147, "cohesive_energy_eV_per_atom": 3.72, "band_gap_eV": 0.0, "states_at_fermi_level_per_eV_per_atom": 0.45, "unenhanced_sommerfeld_coefficient_mJ_per_K2_per_mol_of_atoms": 1.06, "density_g_per_cm3": 5.92, "volume_Å3_per_atom": 16.62, "magnetic_order": "antiferromagnetic", "kind_of_order_is_decided_in_this_method": true, "net_moment_μB_per_formula_unit": 0.0, "dimensions_of_bonding": 3, "is_polar": false, "nearest_neighbours_Å": {"Fe–As": 2.51, "Ru–As": 2.54, "Mg–As": 2.67}, "neighbours": {"Mg1": "5 As at 2.67 to 2.92 Å, 2 Ru at 2.78 Å and 2 Fe at 2.91 Å [1 more As at 3.39 Å]", "Mg2": "5 As at 2.71 to 2.98 Å, 2 Fe at 2.83 Å and 2 Ru at 2.85 Å", "Fe": "4 As (2 at 2.51 and 2 at 2.53 Å), 1 Fe at 2.57 Å, 2 Ru at 2.75 Å and 4 Mg (2 at 2.83 and 2 at 2.91 Å) [FeAs₄ tetrahedron, angles 100 to 118°]", "Ru": "4 As (2 at 2.54 and 2 at 2.56 Å), 2 Fe at 2.75 Å, 4 Mg (2 at 2.78 and 2 at 2.85 Å) and 2 Ru at 2.79 and 3.01 Å [RuAs₄ tetrahedron, angles 105 to 114°]", "As1": "2 Fe at 2.53 Å, 2 Ru at 2.54 Å and 5 Mg at 2.71 to 2.98 Å", "As2": "2 Fe at 2.51 Å, 2 Ru at 2.56 Å and 5 Mg at 2.67 to 2.92 Å"}, "shortest_distances_of_other_pairs_Å": {"Mg–Mg": 3.52}, "lowest_mixture_of_other_formulas": [{"formula": "Mg3As2", "space_group": "Ia-3", "share_of_atoms": 0.556, "formation_energy_eV_per_atom": -0.794, "structure_is_from": "the Materials Project"}, {"formula": "RuAs2", "space_group": "Pnnm", "share_of_atoms": 0.167, "formation_energy_eV_per_atom": -0.451, "structure_is_from": "the Materials Project"}, {"formula": "Fe", "share_of_atoms": 0.167}, {"formula": "Ru", "share_of_atoms": 0.111}], "energy_above_that_mixture_meV_per_atom": 147}, "notes_on_the_results": {"notes": ["The crystal's relaxation began in space group Ibam with 12 atoms in the primitive cell, and didn't keep that symmetry.", "Through its 5 As, each Mg shares edges with 8 Mg, 2 Fe and 2 Ru, and corners with 4 Mg (Mg–As–Mg 154 to 169°), 6 Fe and 6 Ru. Through its 4 As, Fe shares edges with 4 Mg, 2 Fe and 2 Ru, and corners with 12 Mg and 4 Ru. Through its 4 As, Ru shares edges with 4 Mg, 2 Fe and 2 Ru, and corners with 12 Mg and 4 Fe.", "The formation energy is relative to hcp Mg, ferromagnetic bcc Fe, hcp Ru and black As (not its usual form).", "Against the structure on which the magnetic orders were first compared, the lowest one's relaxation shifts atoms by up to 0.17 Å."]}, "run_times": {"relaxation_and_ground_state": ["The learned potential PET-OMat, first guess at the structure, which DFT may not use (12 atoms): 8 s on 4 vCPUs (Intel Xeon).", "r²SCAN single point, 5 runs (12 atoms): from 12 s (160 k-points, light settings) to 39 s (160 k-points, spin-polarised, light settings) on 4 vCPUs, summing to 2.3 min.", "r²SCAN single point, 14 runs (spin-polarised): from 6 s (12 atoms, 240 k-points, light settings) to 2.0 min (24 atoms, 120 k-points, light settings) on 16 vCPUs, summing to 9.4 min.", "r²SCAN relaxation, 5 runs: from 14 s (12 atoms, 200 k-points, 7 steps) to 3.1 min (24 atoms, 98 k-points, spin-polarised, 8 steps) on 16 vCPUs, summing to 5.4 min.", "r²SCAN single point with band energies (24 atoms, 252 k-points, bands at 319 k-points, spin-polarised): 91 s on 16 vCPUs (AMD EPYC).", "Together these used 4.5 vCPU-hours."]}}